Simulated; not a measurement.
{"formula": "BN", "space_group": "P6_3/mmc", "property": "point defect", "of": {"defect": "interstitial Cl"}, "method": {"name": "r²SCAN+rVV10 supercell at one k-point, searched from several starting structures in PBEsol, corrected for its size, and set against HSE06's band edges", "program": "VASP 6.6.1, with our DFT code for the band edges and the permittivity, and pydefect 0.10.1 for the correction", "known_error": "This sort of defect wasn't checked systematically, but donors' levels deeper than 0.1 eV were 0.4 eV from measured ones on average, and anion vacancies' 0.6 eV; formation energies were 0.5 eV off for Schottky and Frenkel pairs, nearly all in halides, and a like calculation of neutral oxygen vacancies was 0.8 eV off."}, "notes": ["Charges from +1 to −1 were calculated, in a supercell of 96 atoms whose images lie 9.9 Å apart. There, at one mean-value k-point, away from Γ, VASP relaxed seven defect structures with PBEsol, and then, with r²SCAN+rVV10, the best at each charge that the defect held. A relaxation stops, often at its first step in the second functional, once it is predicted to gain under 4 meV more in the first or 8 meV in the second, and that gain is counted. One that runs out of steps may have up to 50 meV left. The size correction (after Kumagai and Oba) uses a static permittivity of 3.2 to 6.3 by axis.", "Each charge's spin was chosen at a k-point that splits degenerate levels, and in PBEsol unless another came close there, so a higher one may be the true one. Only its likeliest places were calculated, so a lower one may have been missed. Only the nearest neighbours are listed, so longer bonds may be left out.", "The remaining notes are on the crystal's structure and ground state.", "The gap in r²SCAN+rVV10 is typically 20 to 30% too narrow, by our tests."], "caution": "Some of these results are doubtful; see the notes after them.", "structure": {"cell": {"a": 2.501, "c": 6.526}, "sites": [["B", "2c", "1/3", "2/3", 0.25], ["N", "2d", "1/3", "2/3", 0.75]], "relaxed_in": "r²SCAN+rVV10", "starting_structure": "a measured one from the Crystallography Open Database"}, "values": {"stable_charges": null, "transition_levels": null, "formation_energy_with_fermi_level_at_valence_band_top_eV": null, "formation_energy_with_fermi_level_in_mid_gap_eV": null}, "ground_state": {"method": "r²SCAN+rVV10", "program": "our DFT code", "energy_above_hull_meV_per_atom": 0, "magnetic_order": "none"}, "notes_on_the_results": {"notes": ["The band edges are HSE06's, by our DFT code, 5.5 eV apart. Aligned by the mean electrostatic potential, HSE06's valence-band top lies 0.54 eV below r²SCAN+rVV10's, and its conduction-band bottom 0.23 eV above r²SCAN+rVV10's, whose gap is 4.76 eV with the supercell's settings. Unless it is said below, a deep level stays put while those edges move, so its depth changes by that edge's shift.", "The defect's levels aren't settled, since at a charge of +1 a run didn't finish or didn't settle.", "The study goes on without counting those runs of the defect, so none of the numbers below is settled. As the Fermi level rises through the gap, the defect's charge goes from +1 to 0, then −1. (+1/0) lies 1.18 eV above the valence-band top and 4.34 eV below the conduction-band bottom. (0/−1) lies 1.94 eV above the valence-band top and 3.58 eV below the conduction-band bottom. A missing state could only deepen the acceptor level.", "At a charge of −1, it has 1 B at 1.90 Å, and one N atom has moved 0.8 Å away from it. At a charge of 0, with one unpaired electron and 69% of the atoms' spin on one Cl and one N, it has 4 B at 2.21 to 2.53 Å and 4 N at 2.30 to 2.69 Å, and 3 N atoms have moved 0.5 to 0.7 Å away from it. At a charge of +1, it has 2 N at 2.08 Å and 2 B at 2.31 Å.", "Formation energy, not settled: 3.56 eV with the Fermi level in mid-gap (3.20 eV at the valence-band top and 0.80 eV at the conduction-band bottom), under the conditions of growth that favour the defect most, with a chemical potential, counted from the element at 0 K, of −1.20 eV for Cl, in equilibrium with Cl₂ gas at 1000 K and 1 bar.", "At a charge of 0 the defect can capture an electron from the conduction-band bottom, which frees 3.58 eV. Its luminescence isn't settled, since its levels aren't, so these numbers are only for information. The atoms then move, by 1.2 amu^½ Å in mass-weighted distance, and give 0.90 eV to phonons, so the emission peaks at 2.67 eV. Of that relaxation, 0.14 eV is the correction for the cell's size, mostly for the ions' polarisation beyond it. The motion and its forces are only those within the cell. By the forces that set off that motion, the phonons' mean energy is 94 meV, and so the Huang–Rhys factor is 9.6. That makes the band 0.69 eV wide at half its height in the cold, and 0.71 eV at 300 K. The two states' parabolas cross 2.0 eV up, which is the classical barrier to capture without light. Any error in HSE06's gap passes into these energies.", "At a charge of +1 at least one starting structure didn't settle, or rearranged the whole cell, and is left out.", "No functional gave this defect settled charges or levels, so there are none to compare. The defect wasn't calculated in DD-RSH-CAM.", "Across a series of dopants between the atoms in this crystal, r²SCAN+rVV10, HSE06 and DD-RSH-CAM agree on the trend of the levels that all three give as values. Among 7 dopants, 41 pairs of those levels have the same charges and lie at least 5% of the gap apart in some functional, and all three put 41 of these pairs in the same order. That leaves out any level that one of them doesn't settle, on which they may agree less. On whether a dopant can turn positive, negative, both or neither anywhere in the gap, they agree for 7 of the 7 whose stable charges all three give."]}, "run_times": {"this_property": ["Our DFT code, r²SCAN single point, 2 runs (4 atoms): 3 s (324 k-points) and 7 s (1,350 k-points) on 4 vCPUs.", "Our DFT code, r²SCAN single point with band energies, 4 runs (4 atoms): from 2 s (720 k-points, bands at 4 k-points) to 4 s (324 k-points, bands at 140 k-points) on 4 vCPUs, summing to 12 s.", "Our DFT code, HSE06 single point with band energies (4 atoms, 192 k-points, bands at 6 k-points): 12 s on 16 vCPUs (AMD EPYC).", "Our DFT code, r²SCAN DFPT Γ-point phonons, permittivity and Born charges with their ground state (4 atoms, 324 k-points, further k-points of its own for the field's response): 8 s on 4 vCPUs (Intel Xeon 6975P-C).", "pydefect, finite-size charge corrections, 8 runs: 2 to 3 s each on 4 vCPUs (AMD EPYC), summing to 17 s.", "Its runs, timed or not, include those on the perfect crystal, and any on an element, but not those behind its hull of competing phases."]}}